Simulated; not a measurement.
{"formula": "MgZn4O5", "space_group": "P3m1", "property": "Bader charges", "method": {"name": "r²SCAN, with Bader's analysis of the density", "program": "our DFT code", "known_error": "In our tests on over 100 crystals, our DFT code's and VASP's mean charges of an element differed by 0.01 e in the median, and by about 0.3 e at most, in perchlorates, where our DFT code's match a calculation with all the electrons."}, "notes": ["Sites are numbered by element in the order of the structure's list, and are given only where an element's atoms differ by 0.05 e or more.", "A Bader charge is not an oxidation state: in a salt it's usually smaller, and in an alloy it also counts how the atoms share the space.", "Our own script averages the atoms' charges, and gives any maximum of the density on a bond between two like atoms of a non-metal or metalloid to those atoms.", "The remaining notes are on the crystal's structure and ground state.", "The gap of an oxide of Zn, Cd, In or tetravalent Sn in r²SCAN is often half the real one."], "values": {"mean_charges_e": {"Mg": 1.73, "Zn": 1.28, "O": -1.37}, "charges_of_unlike_sites_e": {"O1": -1.4, "O2": -1.29, "O3": -1.28, "O4": -1.28, "O5": -1.39, "O6": -1.6, "O7": -1.6, "O8": -1.28, "O9": -1.28, "O10": -1.28}, "mean_basin_volumes_Å3": {"Mg": 5.0, "Zn": 10.5, "O": 14.2}}, "structure": {"cell": {"a": 3.246, "c": 25.893}, "sites": [["Mg", "1a", 0, 0, 0], ["Mg", "1a", 0, 0, 0.1992], ["Zn", "1a", 0, 0, 0.3981], ["Zn", "1a", 0, 0, 0.5985], ["Zn", "1a", 0, 0, 0.7991], ["Zn", "1b", "1/3", "2/3", 0.0984], ["Zn", "1b", "1/3", "2/3", 0.2977], ["Zn", "1b", "1/3", "2/3", 0.4983], ["Zn", "1b", "1/3", "2/3", 0.6988], ["Zn", "1b", "1/3", "2/3", 0.8992], ["O", "1a", 0, 0, 0.1228], ["O", "1a", 0, 0, 0.3215], ["O", "1a", 0, 0, 0.5219], ["O", "1a", 0, 0, 0.7225], ["O", "1a", 0, 0, 0.9236], ["O", "1b", "1/3", "2/3", 0.0221], ["O", "1b", "1/3", "2/3", 0.2214], ["O", "1b", "1/3", "2/3", 0.4217], ["O", "1b", "1/3", "2/3", 0.6222], ["O", "1b", "1/3", "2/3", 0.8227]], "relaxed_in": "r²SCAN", "starting_structure": "a calculated one from the Materials Project"}, "ground_state": {"method": "r²SCAN", "program": "our DFT code", "energy_above_hull_meV_per_atom": 22, "magnetic_order": "none"}, "run_times": {"this_property": ["Our DFT code, r²SCAN single point with Bader charges (20 atoms, 225 k-points): 49 s on 4 vCPUs (AMD EPYC)."]}}